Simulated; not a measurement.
{"formula": "Cu3NbSe2S2", "space_group": "Cmm2", "property": "dielectric response", "method": {"name": "r²SCAN perturbation theory, at 0 K", "program": "dft", "known_error": "In our tests against measurements, in r²SCAN, electronic permittivities over 5, in transition metals' compounds, were typically 16% too high (12 crystals), and static ones under 20 in those compounds were 13% off (10, mostly measured at room temperature)."}, "notes": ["Our six compounds of Cu had electronic permittivities 15 to 38% too high.", "The indices and the reflectance, at normal incidence, hold well below the gap and above the vibrations, and the polarisability is by Clausius and Mossotti's relation. A single permittivity is a mean over directions, and the single index and the reflectance follow from the mean electronic permittivity. The principal indices are listed lowest first, and the birefringence is their spread.", "Tensors have x along a and y in the plane of a and b, and a Born tensor is that of the atom at its site's listed position, with a row for each direction of the field. An element's sites are numbered in the structure's order.", "The listed frequencies are harmonic, at Γ and transverse, with each degenerate set given once. Stability away from Γ wasn't calculated.", "The static permittivity is for a cell that keeps its shape, so it leaves out any part from a piezoelectric strain.", "The remaining notes are on the crystal's structure and ground state.", "r²SCAN puts Cu's and Ag's filled d levels too high, so such a compound's gap is typically 0.6 to 1.1 eV too narrow, and can close."], "caution": "Some of these results are doubtful; see the notes after them.", "structure": {"cell": {"a": 7.763, "b": 8.004, "c": 5.568}, "sites": [["Cu", "2a", 0, 0, 0], ["Cu", "4c", 0.25, 0.25, 0.4815], ["Nb", "2a", 0, 0, 0.4952], ["Se", "4d", 0.2585, 0, 0.7445], ["S", "4e", 0, 0.2344, 0.2519]], "relaxed_in": "r²SCAN", "starting_structure": "a calculated one from the Materials Project"}, "values": {"static_permittivity": 6.85, "electronic_permittivity": 6.56, "ionic_permittivity": 0.29, "refractive_index": 2.56, "principal_refractive_indices": [2.548, 2.551, 2.584], "birefringence": 0.036, "reflectance_below_the_gap": 0.192, "electronic_polarisability_Å3_per_formula_unit": 26.8, "static_permittivity_tensor": [[6.93, 0, 0], [0, 6.83, 0], [0, 0, 6.79]], "electronic_permittivity_tensor": [[6.68, 0, 0], [0, 6.49, 0], [0, 0, 6.51]], "born_charges_e": [{"site": "Cu1", "mean": 0.26, "tensor": [[0.43, 0, 0], [0, 0.35, 0], [0, 0, 0.01]]}, {"site": "Cu2", "mean": 0.27, "tensor": [[0.11, -0.15, 0], [-0.23, 0.3, 0], [0, 0, 0.39]]}, {"site": "Nb", "mean": 1.95, "tensor": [[1.84, 0, 0], [0, 2.06, 0], [0, 0, 1.97]]}, {"site": "Se", "mean": -0.65, "tensor": [[-1.08, 0, -0.63], [0, -0.26, 0], [-0.62, 0, -0.61]]}, {"site": "S", "mean": -0.72, "tensor": [[-0.16, 0, 0], [0, -1.24, 0.72], [0, 0.72, -0.77]]}], "infrared_active_frequencies_cm-1": [81, 85, 126, 130, 134, 158, 161, 161, 168, 180, 183, 241, 253, 259, 290, 327, 417, 423], "permittivity_that_each_adds": [0.0, 0.0, 0.0, 0.0, 0.0, 0.0, 0.01, 0.0, 0.01, 0.01, 0.01, 0.0, 0.0, 0.0, 0.02, 0.07, 0.06, 0.09], "other_optical_frequencies_cm-1": [83, 158, 261], "highest_polar_longitudinal_frequency_cm-1": 432}, "ground_state": {"method": "r²SCAN", "program": "dft", "energy_above_hull_meV_per_atom": 0, "magnetic_order": "none"}, "notes_on_the_results": {"notes": ["The k-mesh may be coarse for the vibrations. It wasn't refined further, since a small error in their forces would change the static permittivity by under 4%.", "Of the 0.29 that the ions add to the mean permittivity, 0.09 comes from the vibration at 423 cm⁻¹ (kinetic energy 67% S and 31% Nb), 0.07 from that at 327 cm⁻¹ (57% Nb and 35% Se) and 0.06 from that at 417 cm⁻¹ (77% S and 21% Nb). The polar vibrations' mean frequency, weighted by what each adds and taken over inverse squares, is 307 cm⁻¹. That leaves out those under 161 cm⁻¹, which together add only 0.01.", "The lowest optical vibration's kinetic energy is 69% Cu and 27% Se, and the highest one's 67% S and 31% Nb."]}, "run_times": {"this_property": ["r²SCAN DFPT Γ-point phonons, permittivity and Born charges with their ground state (8 atoms, 96 k-points, further k-points of its own for the field's response): 42 s on 16 vCPUs (AMD EPYC)."]}}